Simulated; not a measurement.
{"series": "Capture at the levels of Hf_Si–Sn_Si in α-quartz SiO₂", "what_changes": "the charge", "about": "These values are gathered from the members' own records, and the series may have further members that aren't given here. A pair of members is compared in the methods that have both. The methods disagree on it if two put it in opposite orders, each by more than any stated margin, and it's otherwise too close to tell if one is within that margin. Signs are counted likewise. A percentage is null where the mean size is within the margin. Agreement between methods doesn't show that they're right.", "quantities": [{"quantity": "the level above the valence band, in eV", "methods_and_checks": ["DFT, in supercells of 120 to 224 sites, with the screened hybrid HSE06, r²SCAN with 1/ε∞ of exact exchange (DD-r²SCAN), the middle-range hybrid HISS and plain r²SCAN. Each has its own band edges and its own curves, along the line between the two charges' minima. A small v is a vacancy. HSE06's levels passed their lab check, missing 55 measured ones, mostly in Si, Ge and GaN, by 0.13 eV on average (10% of the gap), while HISS's and r²SCAN's failed it. HSE06's differences within a host missed by 0.14 eV, nearly their own mean size, its only three in oxides were about 0.4 eV too shallow, and no gate oxide or silicon nitride was checked."], "members": [{"member": "(+1/0)", "note": "Its own record has further notes. In Hf_Si–Sn_Si(+1), Hf has left its site. It's outside the gap in r²SCAN.", "HSE06": 0.4, "DD-r²SCAN": 2.17, "HISS": 1.06, "r²SCAN": -0.37}, {"member": "(0/-1)", "note": "Its own record has further notes. The search for starts, in HSE06 or r²SCAN, met a state well under its own lowest Hf_Si–Sn_Si(-1), at this charge or another, in which the host had rearranged further or another defect had formed. That state wasn't taken as a start.", "HSE06": 5.98, "DD-r²SCAN": 7.76, "HISS": 6.85, "r²SCAN": 4.97}], "agreement": {"margin": 0.03, "all methods": {"on_each_pair's_order": {"disagree": 0}}, "DD-r²SCAN against HSE06": {"on_each_member's_sign": {"agree": 2, "disagree": 0}, "on_each_pair's_order": {"disagree": 0}, "mean_difference": 1.77, "mean_absolute_difference_as_percent_of_the_mean_size": 55.6, "mean_absolute_difference_in_changes_between_members_as_percent_of_their_mean_size": 0.2}, "HISS against HSE06": {"on_each_member's_sign": {"agree": 2, "disagree": 0}, "on_each_pair's_order": {"disagree": 0}, "mean_difference": 0.765, "mean_absolute_difference_as_percent_of_the_mean_size": 24.0, "mean_absolute_difference_in_changes_between_members_as_percent_of_their_mean_size": 3.8}, "r²SCAN against HSE06": {"on_each_pair's_order": {"disagree": 0}, "mean_difference": -0.89, "mean_absolute_difference_as_percent_of_the_mean_size": 27.9, "mean_absolute_difference_in_changes_between_members_as_percent_of_their_mean_size": 4.3}}}, {"quantity": "the mean of the two charges' relaxation energies, in eV", "methods_and_checks": ["DFT, in supercells of 120 to 224 sites, with the screened hybrid HSE06, r²SCAN with 1/ε∞ of exact exchange (DD-r²SCAN), the middle-range hybrid HISS and plain r²SCAN. Each has its own band edges and its own curves, along the line between the two charges' minima. A small v is a vacancy. These missed their lab check: 20 in HSE06, mostly in GaN, were too large by 0.17 eV on average (53% of their mean), as an offset and not a factor, though changes within a host were good to 28%."], "members": [{"member": "(+1/0)", "note": "Its own record has further notes. In Hf_Si–Sn_Si(+1), Hf has left its site. HSE06's, HISS's and r²SCAN's rest on an extended curve.", "HSE06": 1.87, "DD-r²SCAN": 2.31, "HISS": 2.22}, {"member": "(0/-1)", "note": "Its own record has further notes.", "HSE06": 1.89, "DD-r²SCAN": 2.19, "HISS": 2.13, "r²SCAN": 1.8}]}, {"quantity": "the classical barrier to capturing a hole, in eV, where the level is in the gap and the curves give one under 2.5", "methods_and_checks": ["DFT, in supercells of 120 to 224 sites, with the screened hybrid HSE06, r²SCAN with 1/ε∞ of exact exchange (DD-r²SCAN), the middle-range hybrid HISS and plain r²SCAN. Each has its own band edges and its own curves, along the line between the two charges' minima. A small v is a vacancy. These missed their lab check: half of 16 in HSE06 were 0.12 to 2.3 eV where the measured activation energy is under 0.09, so a high one doesn't show that the real capture is slow."], "members": [{"member": "(+1/0)", "note": "Its own record has further notes. In Hf_Si–Sn_Si(+1), Hf has left its site. HSE06's and DD-r²SCAN's rest on an extended curve.", "DD-r²SCAN": 0.01}, {"member": "(0/-1)", "note": "Its own record has further notes. HSE06's is over 2.5."}]}]}